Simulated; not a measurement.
{"material": "amorphous Ti₇₆La₂₄ oxide", "nominal_atomic_percent": {"La": 8.33, "O": 65.28, "Ti": 26.39}, "how_its_cells_were_made": "The learned potential PET-MAD-S 1.6 cooled 6 melts of about 98 atoms (starting temperature 3200 to 3800 K) at 71 to 83 K/ps, with its pressure corrected to DFT's, to 45% of their starting temperature, and then to 300 K in a few ps. VASP, in r²SCAN+rVV10 without spin, then relaxed each glass's atoms and volume at 0 K. Springs kept the hot anions from pairing. So fast a quench leaves more disorder than a real glass has, and the composition may really crystallise or unmix.", "cells": 6, "density": {"method": "The volume that VASP's r²SCAN+rVV10 gave after the learned potential's quench.", "known_error": "It was 4% from the measured density (root mean square) in 45 oxide glasses and dense films.", "g_per_cm3": 4.59}, "thermal_conductivity": {"method": "Calculated by the harmonic theory of Allen and Feldman, in r²SCAN+rVV10 without spin, by our plane-wave PAW DFT code. That relaxed each cell's atoms again at its volume, to 0.003 eV/Å, and found its force constants by perturbation theory, at 500 eV and Γ. They were interpolated to 4×4×4 wavevectors, with the long-ranged forces of the Born charges. A mode's diffusivity sums its couplings to the others by the heat flux, and we gave that sum's delta function a Gaussian's standard deviation of 1.1 to 1.2 meV, which is four spacings of the lower half of the modes. The modes have Bose–Einstein statistics, and the structure is frozen at every temperature. Anharmonicity, the long free paths of sound waves, any electrons' heat and a film's interfaces are left out.", "known_error": "It usually reads low, and it failed its check on films. For about 55 bulk oxide glasses at room temperature, it gave a median 0.8 of the measured value, and 0.65 to 1.1 for eight in ten. About a quarter of those were measured as diffusivities, which we multiplied by our own heat capacities. For 19 oxide and nitride films the median was 0.8 too, but that range was 0.5 to 1.6, and it predicted the changes between one laboratory's films no better than assuming none. In–Zn and In–Ga–Zn oxides read 0.45 to 0.75, and no oxide of Hf or Zr could be checked. Other temperatures are nearly unchecked, and the cold values can be much lower still, as Si₃N₄'s was at 100 K.", "numerical_tests": "In tests on three to fourteen oxide cells each, other k-points, a higher cutoff or HSE06 moved the value at 300 K by under 2%. Twice the atoms moved Al₂O₃'s by 2%, and SiO₂'s by −1 ± 8%. VASP's force constants, with our own sum, agreed within 3% in two cells.", "cautions": ["Some of these results are doubtful; see the notes after them."], "at_300_k_w_per_m_k": 0.952, "its_standard_error_over_the_cells": 0.009, "by_cell_at_300_k_w_per_m_k": {"1": 0.976, "2": 0.929, "3": 0.949, "4": 0.938, "5": 0.979, "6": 0.939}, "thermal_diffusivity_at_300_k_mm2_per_s": 0.384, "by_temperature_w_per_m_k": {"100 K": 0.439, "150 K": 0.633, "200 K": 0.776, "250 K": 0.878, "300 K": 0.952, "400 K": 1.04, "500 K": 1.1, "600 K": 1.13}, "notes_on_the_results": {"cautions": ["In cells 3 and 6, some interpolated modes away from Γ are imaginary, and are left out."]}}, "minimum_thermal_conductivity": {"method": "Cahill and Pohl's formula, for comparison, with the speeds of sound from Voigt's averages of VASP's r²SCAN+rVV10 elastic constants. For those a learned potential proposed how the ions follow a strain.", "known_error": "For about 75 oxides and nitrides, the value at 300 K was a median 1.0 times the measured one, and 0.7 to 1.6 for eight in ten. Such cells' Young's moduli average about a fifth under the measured ones, so the speeds are probably a tenth low.", "longitudinal_and_transverse_speeds_km_per_s": [5.62, 2.92], "at_300_k_w_per_m_k": 1.0, "at_high_temperature_w_per_m_k": 1.2}, "thermodynamics": {"method": "Our harmonic sums over the same r²SCAN+rVV10 modes of our DFT code, at constant volume.", "known_error": "They weren't checked against measurements. They leave out anharmonicity, expansion, the glass transition and the configurational entropy.", "heat_capacity_j_per_g_k": {"100 K": 0.212, "150 K": 0.329, "200 K": 0.42, "250 K": 0.489, "300 K": 0.539, "400 K": 0.604, "500 K": 0.641, "600 K": 0.664}, "vibrational_entropy_at_300_k_j_per_k_and_mole_of_atoms": 18.9, "zero_point_energy_mev_per_atom": 70.4}, "vibrations": {"method": "Our sums over the same harmonic r²SCAN+rVV10 modes and Allen–Feldman diffusivities of our DFT code, with the cells pooled. A participation ratio is 1 where all atoms share a mode's energy equally.", "known_error": "They weren't checked against measurements. In four cells of various glasses, VASP's wavenumbers agreed within about 5 cm⁻¹ (root mean square). So small a cell describes the lowest band poorly, and overstates a localised mode's participation ratio.", "columns": ["per cent of the modes", "their mean diffusivity in mm²/s", "per cent of the conductivity at 300 K", "their mean participation ratio at Γ", "per cent of the infrared intensity at Γ, by the Born charges of every cell"], "by_wavenumber_per_cm": {"0 to 50": [1.6, 0.905, 5.0, 0.12, 0.2], "50 to 100": [6.2, 0.541, 11.6, 0.18, 1.0], "100 to 150": [8.1, 0.441, 12.1, 0.31, 2.2], "150 to 200": [8.5, 0.407, 11.4, 0.45, 3.5], "200 to 250": [8.9, 0.388, 10.9, 0.47, 6.3], "250 to 300": [8.9, 0.383, 10.3, 0.45, 8.1], "300 to 350": [8.2, 0.363, 8.5, 0.46, 9.8], "350 to 400": [7.4, 0.34, 6.8, 0.42, 8.9], "400 to 450": [7.3, 0.309, 5.7, 0.4, 9.8], "450 to 500": [6.5, 0.299, 4.4, 0.37, 9.7], "500 to 550": [5.7, 0.299, 3.6, 0.33, 10.7], "550 to 600": [5.1, 0.297, 2.9, 0.34, 8.6], "600 to 650": [4.5, 0.301, 2.4, 0.32, 8.5], "650 to 700": [3.1, 0.3, 1.5, 0.32, 5.1], "700 to 750": [2.6, 0.298, 1.1, 0.29, 2.3], "750 to 800": [3.1, 0.276, 1.1, 0.23, 2.0], "800 to 850": [2.4, 0.242, 0.6, 0.17, 1.5], "850 to 900": [1.5, 0.178, 0.3, 0.1, 1.2], "900 to 950": [0.4, 0.171, 0.1, 0.06, 0.5]}}, "dielectric_response": {"method": "Perturbation theory in r²SCAN+rVV10 by our DFT code, on a shifted 2×2×2 mesh, with the ions' part from the harmonic modes at Γ. One soft mode can dominate that part in a cell, so these are medians over every cell.", "known_error": "These weren't themselves checked against measurements. In 356 oxide cells both constants were a median 2% above those of a method in VASP, whose static constant erred by about 25% against measured oxides. That one was 1.6 to 1.8 times too high for five of nine films with much La or Zr, and only 0.4 to 0.6 of the four highest measured constants, those of Nb₂O₅, SrTa₂O₆, LaLuO₃ and a bismuth borate.", "electronic_dielectric_constant": 5.0, "static_dielectric_constant": 27.5, "mean_born_charges_e": {"La": 4.5, "O": -2.56, "Ti": 4.92}}, "run_times": ["r²SCAN+rVV10 relaxation, perturbation theory with a field and Allen–Feldman sums in our DFT code, 6 runs (98 atoms): 496 to 687 s each on 16 vCPUs (AMD EPYC)."]}